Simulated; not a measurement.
{"formula": "BaAgPb2F8", "space_group": "P-1", "property": "band gap", "method": {"name": "HSE06, without phonons or spin–orbit coupling, but for the values that name the coupling", "program": "dft", "known_error": "We have no test on such magnets, and in our tests on 44 magnetic insulators of 3d metals HSE06 missed the measured gap by 0.7 eV on average."}, "notes": ["Whether the gap is direct is judged in the zone of the magnetic cell, which is twice as large as the crystal's primitive cell and folds its bands.", "That is with the moments along c, and is only an estimate, since a magnet's band edges may be other states in the two methods.", "The remaining notes are on the crystal's structure and ground state.", "r²SCAN can choose the wrong magnetic order, or give one to a crystal that really has none."], "structure": {"cell": {"a": 4.274, "b": 5.918, "c": 8.282, "alpha": 86.66, "beta": 87.16, "gamma": 85.93}, "sites": [["Ag", "1a", 0, 0, 0], ["Ba", "1b", 0, 0, 0.5], ["Pb", "2i", 0.4845, 0.4935, 0.7589], ["F", "2i", 0.022, 0.3159, 0.26], ["F", "2i", 0.0517, 0.189, 0.7801], ["F", "2i", 0.4096, 0.7744, 0.9649], ["F", "2i", 0.4874, 0.2651, 0.4934]], "relaxed_in": "r²SCAN", "starting_structure": "a calculated one from the Alexandria database"}, "values": {"band_gap_eV": 2.48, "gap_type": "indirect, but nearly direct", "least_direct_gap_eV": 2.51, "band_gap_with_spin_orbit_eV": 2.46, "sizes_of_the_largest_moments_within_atomic_spheres_μB": {"Ag": 0.61}}, "ground_state": {"method": "r²SCAN", "program": "dft", "energy_above_hull_meV_per_atom": 42, "band_gap_eV": 1.19, "band_gap_with_spin_orbit_eV": 1.17, "magnetic_order": "antiferromagnetic"}, "notes_on_the_results": {"notes": ["The gap with spin–orbit coupling is HSE06's, less the 0.02 eV that the coupling takes from the gap in r²SCAN on this structure."]}, "run_times": {"this_property": ["HSE06 single point with band energies (24 atoms, 20 k-points, bands at 6 k-points, spin-polarised): 62 s on 16 vCPUs (Intel Xeon)."]}}